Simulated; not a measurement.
{"material": "amorphous SiO₂/largely crystalline HfO₂ with an oxide layer of 75% Li and 25% Pb", "family": "dipole layers between amorphous silica and largely crystalline hafnia", "design": {"dopant": "Li", "codopant": "Pb", "share": 25}, "added_cations_1e14_per_cm2": {"Li": 5.44, "Pb": 1.81}, "method": "Learned potentials made this structure. NEP89 quenched the two films, and PET-MAD relaxed them, and then, with every mass set to 25 u, melted the middle of the stack at 5000 K, held it at 3200 K for 4.5 ps, cooled it to 1400 K in 9 ps and then to 100 K, and relaxed it. r²SCAN at 500 eV (PAW, Γ point, dipole correction) then relaxed it for up to 12 steps, towards 0.12 eV/Å. Atoms tagged 0 stayed where the potentials put them, and those tagged 2 moved as one body. The undoped stacks' and crystalline oxides' values were calculated beforehand in the DFT code, with the same PAW files. A threshold shift is the vacuum step of a blank, which is the same stack with a layer of HfO₂, less this stack's.", "check_against_measurements": "This method missed its check: for six elements, differences between mean shifts were 0.32 V off, where 0.25 was allowed and predicting no change gives 0.44. That supports a large change's direction, and not its size. The other quantities are unchecked. No measured shift was compared for Li. No measured shift was compared for Pb.", "limits": "There is no silicon channel, gate metal or fixed charge, and the layer was put at the interface by hand. The potentials have no explicit long-range electrostatics. PET-MAD's energies favour large dipoles more than r²SCAN's do, so it probably exaggerates differences between layers. The slab's free faces can set its gap. The melt's height is fixed by an assumed volume for each oxide, which the added thickness mostly repeats.", "note": "This is one small glass. Its step scatters from glass to glass by 0.6 to 1.2 V, depending on the layer, so only the mean of many is a prediction. A state's shares are as the DFT code divides it among the atoms, and another division would give other shares.", "zero_of_the_shifts": "The blank only adds HfO₂ to HfO₂, which should shift nothing, yet its vacuum step lies 0.26 ± 0.05 V from that of the stack with no layer, for an unknown cause. So the zero of these shifts is unsure by about that much, and those from the blank were mostly more negative than the measured ones.", "threshold_shift_of_all_cells_V": {"mean": -0.996, "standard_error": 0.079, "cells": 126, "mean_from_the_stack_with_no_layer": -0.726}, "r2SCAN": {"vacuum_step_hafnia_less_silica_eV": 0.094, "slab_gap_eV": 4.134, "highest_filled_state_shares": {"O": 0.96, "Si": 0.0, "Hf": 0.04, "Li": 0.0, "Pb": 0.0}, "lowest_empty_state_shares": {"O": 0.67, "Si": 0.23, "Hf": 0.02, "Li": 0.02, "Pb": 0.05}, "threshold_shift_V": -1.01, "largest_force_left_eV_per_angstrom": 0.094, "dopants": {"Li": {"effective_coordination_number": 3.59, "oxygen_bond_angstrom": 2.015, "share_of_its_oxygens_on_Si": 0.6, "share_of_its_oxygens_on_Hf": 0.6}, "Pb": {"effective_coordination_number": 3.4, "oxygen_bond_angstrom": 2.345, "share_of_its_oxygens_on_Si": 0.43, "share_of_its_oxygens_on_Hf": 0.71}}, "Si_O_Si_bridges": 41, "oxygens_on_one_Si": 14, "O_O_bonds": 0}, "structure_from_the_learned_potentials": {"cell_angstrom": [10.5, 10.5, 29.0], "elements": "O O O O O O O O O O Si O O Si O Si O Si Si Si O O Si O Si Si O O O O O O O O O Si Si Si Si O O O O Si Si Si Si O O O O O O Si O Si Si Si O Si Si O O O Si O O O O O O O O O Hf O O Hf O O O O Hf Hf O Hf Hf O O O O O O O Hf Hf Hf O O O Hf O O O O Hf O O O O O Hf Hf O O O O Hf O O O Hf Hf O O Hf Hf O O O Hf O Hf O O Hf Hf O Hf O Hf O O O O O Li O Li Li Pb Li Li Pb Li O O", "tags": "1111110101100110011011001100011111101000000011001010110101000101010000002122121222221111211211111221122111122212122222112121221122222111112122111111111111111", "positions_angstrom": [[3.868, 4.111, 12.822], [1.967, 3.473, 17.806], [8.74, 9.214, 10.758], [0.183, 0.285, 11.26], [2.636, 6.456, 12.979], [0.66, 1.356, 17.587], [4.453, 9.65, 7.228], [7.026, 0.975, 13.102], [8.537, 1.467, 6.78], [9.28, 6.47, 11.4], [2.194, 6.286, 14.554], [7.376, 3.233, 5.467], [0.946, 4.693, 7.468], [0.451, 1.137, 12.611], [5.698, 0.153, 11.058], [6.876, 3.673, 9.39], [5.668, 2.308, 6.992], [5.581, 0.288, 12.694], [1.03, 3.474, 10.844], [7.638, 4.477, 6.508], [7.518, 4.696, 10.472], [6.983, 2.123, 9.878], [7.037, 1.801, 6.252], [3.736, 7.984, 9.287], [8.317, 1.179, 14.048], [9.916, 10.105, 10.021], [4.227, 7.091, 6.88], [0.634, 2.072, 7.06], [2.06, 8.692, 7.362], [10.385, 8.258, 12.72], [3.209, 5.524, 15.51], [1.781, 4.846, 11.253], [7.76, 7.992, 12.83], [9.962, 3.929, 10.85], [9.88, 3.111, 19.046], [10.15, 5.696, 7.492], [4.837, 7.045, 10.038], [1.544, 3.213, 7.798], [5.978, 0.838, 9.639], [6.539, 0.26, 5.875], [0.088, 8.867, 9.194], [5.784, 6.479, 8.857], [7.687, 3.846, 8.006], [4.573, 2.698, 8.117], [6.125, 7.86, 12.705], [3.181, 5.272, 11.991], [0.469, 8.68, 7.612], [9.09, 5.178, 6.367], [4.11, 5.85, 10.82], [5.279, 3.87, 9.032], [1.126, 0.249, 13.76], [10.352, 9.984, 6.836], [1.313, 2.43, 12.064], [9.046, 8.052, 11.866], [9.738, 0.863, 8.967], [0.392, 3.005, 17.796], [5.798, 6.813, 7.25], [9.068, 5.209, 10.415], [4.536, 1.378, 9.073], [9.944, 0.983, 7.366], [3.575, 8.362, 7.698], [5.523, 9.245, 13.275], [6.461, 5.6, 6.421], [9.588, 1.875, 13.231], [6.073, 9.755, 7.091], [4.35, 1.057, 13.302], [9.519, 5.755, 8.985], [6.605, 8.215, 6.939], [3.15, 3.108, 7.457], [6.627, 10.364, 8.507], [1.504, 2.949, 9.385], [10.481, 7.232, 7.095], [4.643, 1.386, 21.716], [4.657, 2.211, 17.686], [1.141, 8.107, 23.106], [1.138, 9.361, 21.523], [6.489, 7.786, 19.1], [6.39, 5.522, 22.005], [4.498, 4.571, 18.548], [1.143, 6.636, 21.718], [6.389, 4.148, 23.476], [8.137, 9.363, 21.523], [9.89, 5.524, 22.006], [4.642, 2.855, 23.107], [3.218, 10.16, 16.57], [10.199, 9.933, 18.305], [8.378, 1.86, 19.49], [9.926, 5.864, 19.929], [8.14, 6.638, 21.715], [5.764, 4.172, 15.786], [3.19, 1.368, 19.549], [1.144, 4.11, 21.526], [6.474, 5.428, 19.937], [6.343, 1.38, 19.931], [3.877, 4.027, 16.652], [0.98, 7.063, 19.495], [10.468, 9.114, 14.64], [2.892, 1.708, 23.533], [2.89, 4.149, 23.484], [7.889, 2.18, 15.253], [4.734, 2.581, 19.683], [9.886, 1.709, 23.533], [2.892, 6.959, 23.534], [7.381, 2.715, 17.917], [8.297, 5.661, 17.451], [2.399, 8.393, 16.989], [0.752, 5.512, 14.505], [6.39, 9.399, 23.481], [8.141, 1.391, 21.707], [4.641, 6.638, 21.714], [0.953, 6.616, 17.505], [9.888, 0.273, 22.006], [2.75, 1.361, 17.486], [6.389, 6.957, 23.532], [9.89, 6.959, 23.532], [4.647, 9.362, 21.521], [4.638, 4.11, 21.525], [2.89, 0.273, 22.006], [9.387, 8.208, 18.979], [1.542, 8.922, 18.798], [1.14, 1.386, 21.723], [4.752, 6.503, 19.243], [4.642, 8.107, 23.105], [9.88, 0.522, 19.972], [2.891, 9.4, 23.474], [8.14, 2.857, 23.102], [8.056, 6.53, 19.257], [8.273, 0.221, 18.156], [8.141, 4.115, 21.52], [6.395, 1.706, 23.53], [8.14, 8.108, 23.107], [9.889, 4.151, 23.477], [6.393, 0.27, 22.005], [3.952, 7.425, 17.7], [10.102, 3.744, 16.541], [10.018, 5.927, 16.172], [7.673, 3.946, 16.381], [5.846, 6.555, 13.58], [1.14, 2.859, 23.11], [8.559, 4.986, 14.87], [2.891, 5.521, 22.01], [9.886, 9.4, 23.478], [9.379, 7.563, 15.328], [2.806, 6.283, 19.936], [8.854, 10.274, 14.604], [0.512, 9.455, 16.509], [7.878, 6.758, 14.422], [5.758, 7.782, 11.123], [7.647, 9.246, 19.486], [3.351, 2.541, 13.691], [6.066, 4.327, 13.402], [3.109, 0.316, 14.587], [10.031, 3.684, 14.474], [6.502, 0.799, 16.851], [0.58, 6.421, 12.507], [3.093, 2.402, 15.695], [1.901, 7.828, 15.03]]}, "structure_after_r2SCAN": {"cell_angstrom": [10.5, 10.5, 29.0], "elements": "O O O O O O O O O O Si O O Si O Si O Si Si Si O O Si O Si Si O O O O O O O O O Si Si Si Si O O O O Si Si Si Si O O O O O O Si O Si Si Si O Si Si O O O Si O O O O O O O O O Hf O O Hf O O O O Hf Hf O Hf Hf O O O O O O O Hf Hf Hf O O O Hf O O O O Hf O O O O O Hf Hf O O O O Hf O O O Hf Hf O O Hf Hf O O O Hf O Hf O O Hf Hf O Hf O Hf O O O O O Li O Li Li Pb Li Li Pb Li O O", "tags": "1111110101100110011011001100011111101000000011001010110101000101010000002122121222221111211211111221122111122212122222112121221122222111112122111111111111111", "positions_angstrom": [[3.857, 4.173, 12.821], [1.974, 3.601, 17.724], [8.745, 9.27, 10.763], [0.274, 0.297, 11.217], [2.651, 6.555, 12.907], [0.656, 1.49, 17.487], [4.453, 9.65, 7.228], [7.047, 1.031, 13.022], [8.537, 1.467, 6.78], [9.255, 6.511, 11.38], [2.209, 6.414, 14.489], [7.376, 3.233, 5.467], [0.946, 4.693, 7.468], [0.485, 1.186, 12.559], [5.681, 0.158, 11.047], [6.876, 3.673, 9.39], [5.668, 2.308, 6.992], [5.593, 0.347, 12.68], [1.046, 3.522, 10.833], [7.638, 4.477, 6.508], [7.52, 4.7, 10.463], [6.988, 2.121, 9.858], [7.037, 1.801, 6.252], [3.736, 7.984, 9.287], [8.337, 1.272, 13.96], [9.942, 10.119, 10.025], [4.227, 7.091, 6.88], [0.634, 2.072, 7.06], [2.06, 8.692, 7.362], [10.388, 8.304, 12.688], [3.22, 5.648, 15.441], [1.793, 4.902, 11.212], [7.746, 8.042, 12.814], [9.975, 3.962, 10.85], [9.879, 3.263, 18.936], [10.15, 5.696, 7.492], [4.846, 7.06, 10.04], [1.544, 3.213, 7.798], [5.978, 0.838, 9.639], [6.539, 0.26, 5.875], [0.088, 8.867, 9.194], [5.784, 6.479, 8.857], [7.687, 3.846, 8.006], [4.573, 2.698, 8.117], [6.109, 7.92, 12.699], [3.186, 5.325, 11.975], [0.469, 8.68, 7.612], [9.09, 5.178, 6.367], [4.139, 5.848, 10.798], [5.279, 3.87, 9.032], [1.157, 0.322, 13.722], [10.352, 9.984, 6.836], [1.36, 2.476, 12.034], [9.036, 8.093, 11.863], [9.738, 0.863, 8.967], [0.398, 3.134, 17.696], [5.798, 6.813, 7.25], [9.064, 5.231, 10.422], [4.536, 1.378, 9.073], [9.944, 0.983, 7.366], [3.575, 8.362, 7.698], [5.528, 9.31, 13.271], [6.461, 5.6, 6.421], [9.599, 1.927, 13.101], [6.073, 9.755, 7.091], [4.381, 1.142, 13.29], [9.519, 5.755, 8.985], [6.605, 8.215, 6.939], [3.15, 3.108, 7.457], [6.627, 10.364, 8.507], [1.504, 2.949, 9.385], [10.481, 7.232, 7.095], [4.638, 1.552, 21.621], [4.658, 2.338, 17.617], [1.136, 8.273, 23.011], [1.133, 9.527, 21.427], [6.498, 7.92, 19.01], [6.385, 5.688, 21.91], [4.48, 4.716, 18.454], [1.138, 6.801, 21.623], [6.384, 4.314, 23.38], [8.132, 9.529, 21.428], [9.885, 5.69, 21.91], [4.638, 3.021, 23.012], [3.222, 10.284, 16.513], [10.198, 10.063, 18.236], [8.384, 2.01, 19.398], [9.924, 5.999, 19.834], [8.135, 6.804, 21.62], [5.774, 4.265, 15.69], [3.177, 1.523, 19.484], [1.139, 4.276, 21.431], [6.473, 5.561, 19.832], [6.344, 1.578, 19.841], [3.881, 4.138, 16.571], [0.973, 7.21, 19.426], [10.481, 9.209, 14.598], [2.887, 1.874, 23.438], [2.885, 4.315, 23.389], [7.922, 2.315, 15.126], [4.723, 2.743, 19.612], [9.881, 1.875, 23.438], [2.888, 7.125, 23.438], [7.406, 2.825, 17.79], [8.31, 5.777, 17.363], [2.413, 8.516, 16.928], [0.758, 5.657, 14.429], [6.385, 9.565, 23.386], [8.136, 1.557, 21.612], [4.636, 6.804, 21.619], [0.968, 6.763, 17.423], [9.883, 0.439, 21.911], [2.752, 1.481, 17.428], [6.384, 7.123, 23.437], [9.886, 7.125, 23.436], [4.642, 9.528, 21.426], [4.633, 4.276, 21.429], [2.885, 0.439, 21.91], [9.389, 8.343, 18.91], [1.553, 9.061, 18.722], [1.135, 1.552, 21.627], [4.755, 6.649, 19.144], [4.637, 8.273, 23.01], [9.886, 0.686, 19.872], [2.886, 9.566, 23.379], [8.136, 3.023, 23.007], [8.057, 6.655, 19.172], [8.266, 0.347, 18.073], [8.136, 4.281, 21.425], [6.39, 1.872, 23.435], [8.135, 8.274, 23.012], [9.884, 4.317, 23.382], [6.388, 0.436, 21.91], [3.989, 7.556, 17.578], [10.125, 3.87, 16.431], [10.035, 6.052, 16.12], [7.686, 4.075, 16.283], [5.807, 6.626, 13.574], [1.136, 3.025, 23.015], [8.561, 5.112, 14.772], [2.886, 5.687, 21.915], [9.881, 9.566, 23.383], [9.37, 7.685, 15.299], [2.81, 6.445, 19.838], [8.874, 10.376, 14.536], [0.514, 9.576, 16.445], [7.846, 6.885, 14.447], [5.756, 7.824, 11.111], [7.649, 9.368, 19.404], [3.348, 2.614, 13.663], [6.083, 4.407, 13.352], [3.142, 0.425, 14.587], [10.026, 3.824, 14.395], [6.501, 0.927, 16.764], [0.59, 6.49, 12.476], [3.104, 2.507, 15.627], [1.927, 7.96, 14.955]]}, "run_times": ["melt and quench of 2 cells with the learned potential PET-MAD, 64 runs (157 atoms): 3,296 to 5,521 s each on 4 vCPUs (AMD EPYC, Intel Xeon).", "r²SCAN relaxation, 126 runs (157 atoms): 100 to 691 s each on 16 vCPUs (AMD EPYC, Intel Xeon).", "HSE06 single point, 4 runs (157 atoms): 333 to 671 s each on 16 vCPUs (AMD EPYC, Intel Xeon)."]}